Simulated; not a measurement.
{"material": "amorphous SiO₂/largely crystalline HfO₂ with an oxide layer of 50% Ge and 50% Mo", "family": "dipole layers between amorphous silica and largely crystalline hafnia", "design": {"dopant": "Mo", "codopant": "Ge", "share": 50}, "added_cations_1e14_per_cm2": {"Ge": 3.63, "Mo": 3.63}, "method": "Learned potentials made this structure. NEP89 quenched the two films, and PET-MAD relaxed them, and then, with every mass set to 25 u, melted the middle of the stack at 5000 K, held it at 3200 K for 4.5 ps, cooled it to 1400 K in 9 ps and then to 100 K, and relaxed it. r²SCAN at 500 eV (PAW, Γ point, dipole correction) then relaxed it for up to 12 steps, towards 0.12 eV/Å. Atoms tagged 0 stayed where the potentials put them, and those tagged 2 moved as one body. The undoped stacks' and crystalline oxides' values were calculated beforehand in the DFT code, with the same PAW files. A threshold shift is the vacuum step of a blank, which is the same stack with a layer of HfO₂, less this stack's.", "check_against_measurements": "This method missed its check: for six elements, differences between mean shifts were 0.32 V off, where 0.25 was allowed and predicting no change gives 0.44. That supports a large change's direction, and not its size. The other quantities are unchecked. No measured shift was compared for Ge. No measured shift was compared for Mo.", "limits": "There is no silicon channel, gate metal or fixed charge, and the layer was put at the interface by hand. The potentials have no explicit long-range electrostatics. PET-MAD's energies favour large dipoles more than r²SCAN's do, so it probably exaggerates differences between layers. The slab's free faces can set its gap. The melt's height is fixed by an assumed volume for each oxide, which the added thickness mostly repeats.", "note": "This is one small glass. Its step scatters from glass to glass by 0.6 to 1.2 V, depending on the layer, so only the mean of many is a prediction. A state's shares are as the DFT code divides it among the atoms, and another division would give other shares.", "zero_of_the_shifts": "The blank only adds HfO₂ to HfO₂, which should shift nothing, yet its vacuum step lies 0.26 ± 0.05 V from that of the stack with no layer, for an unknown cause. So the zero of these shifts is unsure by about that much, and those from the blank were mostly more negative than the measured ones.", "threshold_shift_of_all_cells_V": {"mean": -0.362, "standard_error": 0.067, "cells": 127, "mean_from_the_stack_with_no_layer": -0.097}, "r2SCAN": {"vacuum_step_hafnia_less_silica_eV": -0.53, "slab_gap_eV": 1.295, "highest_filled_state_shares": {"Si": 0.0, "O": 0.94, "Hf": 0.06, "Mo": 0.0, "Ge": 0.0}, "lowest_empty_state_shares": {"Si": 0.01, "O": 0.39, "Hf": 0.02, "Mo": 0.58, "Ge": 0.0}, "threshold_shift_V": -1.492, "largest_force_left_eV_per_angstrom": 0.046, "dopants": {"Ge": {"effective_coordination_number": 4.08, "oxygen_bond_angstrom": 1.776, "share_of_its_oxygens_on_Si": 0.07, "share_of_its_oxygens_on_Hf": 0.86}, "Mo": {"effective_coordination_number": 4.16, "oxygen_bond_angstrom": 1.789, "share_of_its_oxygens_on_Si": 0.12, "share_of_its_oxygens_on_Hf": 0.59}}, "Si_O_Si_bridges": 46, "oxygens_on_one_Si": 4, "O_O_bonds": 0}, "structure_from_the_learned_potentials": {"cell_angstrom": [10.5, 10.5, 30.0], "elements": "Si O Si O Si O Si Si O O O Si O Si O O O Si O O O O Si O Si O O O O Si O O O O O O Si Si Si Si Si O O O O O Si O O O O O O O O O Si O O O Si Si O O O Si O Si O O Si Si O O Hf Hf O O Hf O Hf O O O O Hf Hf O Hf O Hf O O Hf O O O O O Hf O Hf O O O O Hf O O O O Hf O O Hf O O Hf Hf O O Hf O Hf Hf O Hf O O O Hf O O O Hf O O O O O O Hf Hf O O O O O O O O Mo O O Mo O O O Mo Ge O O O Mo Ge Ge O O O Ge O O", "tags": "0101000011111101111111011001100100101110100001111000001000010100110100101212211221211221122211122111212111112212111122111222121212212212221212221111111111111111111111111111", "positions_angstrom": [[3.743, 9.258, 7.267], [4.757, 3.972, 10.913], [0.996, 9.025, 6.426], [3.514, 1.65, 10.619], [5.669, 6.847, 7.434], [3.729, 0.395, 7.481], [1.188, 6.043, 6.107], [9.689, 3.949, 5.875], [5.768, 7.235, 12.887], [8.214, 7.903, 10.675], [9.212, 4.17, 12.249], [8.701, 1.327, 9.302], [7.686, 9.625, 12.439], [1.609, 4.268, 10.746], [6.398, 7.084, 8.859], [7.93, 6.022, 13.496], [4.143, 2.46, 12.948], [9.434, 5.425, 13.251], [0.22, 4.59, 9.955], [8.826, 10.493, 10.198], [5.498, 4.716, 13.447], [1.695, 3.035, 11.828], [3.985, 4.706, 6.228], [1.943, 8.26, 12.407], [2.838, 1.879, 12.084], [5.349, 4.508, 5.302], [6.988, 3.467, 7.136], [8.654, 2.696, 10.177], [1.275, 4.362, 17.468], [10.188, 5.199, 8.541], [9.614, 4.097, 7.502], [5.276, 9.262, 10.889], [8.946, 6.193, 8.825], [3.477, 3.138, 6.466], [1.074, 7.455, 10.128], [4.702, 2.614, 8.548], [5.292, 3.509, 12.38], [6.369, 6.008, 13.862], [3.939, 3.035, 9.868], [4.295, 1.884, 7.164], [8.025, 3.768, 11.231], [2.595, 9.152, 6.118], [4.532, 5.652, 7.478], [8.241, 4.316, 5.17], [0.747, 9.041, 8.037], [2.063, 5.587, 11.6], [1.212, 6.961, 11.701], [7.442, 5.209, 10.611], [10.328, 6.569, 12.473], [8.18, 1.117, 6.132], [0.695, 7.567, 5.759], [9.844, 1.242, 8.141], [0.072, 10.287, 5.938], [0.232, 5.026, 5.289], [1.67, 9.943, 10.341], [2.716, 5.594, 5.703], [6.854, 4.629, 5.984], [5.634, 1.477, 6.351], [7.288, 1.22, 8.542], [6.814, 3.003, 12.042], [9.772, 1.103, 6.49], [8.839, 9.321, 11.278], [5.046, 8.304, 6.931], [3.22, 8.6, 8.66], [2.616, 3.902, 9.523], [7.707, 6.595, 9.754], [6.85, 6.189, 6.494], [1.708, 8.715, 9.286], [0.929, 5.877, 7.718], [10.278, 2.436, 5.691], [1.378, 9.732, 11.921], [7.044, 1.832, 7.046], [1.05, 0.224, 15.577], [2.992, 3.086, 22.817], [2.291, 10.409, 17.325], [1.743, 6.578, 24.404], [5.847, 4.832, 24.828], [3.036, 9.984, 19.263], [1.884, 9.92, 20.814], [0.597, 4.829, 24.83], [1.744, 3.08, 24.404], [4.291, 1.683, 20.998], [8.242, 3.08, 22.818], [6.456, 3.034, 19.366], [1.581, 1.611, 20.707], [9.655, 8.328, 23.3], [6.994, 3.081, 24.404], [4.16, 4.801, 21.174], [8.242, 3.087, 20.69], [0.599, 8.329, 24.824], [4.406, 8.332, 23.299], [5.521, 10.082, 23.014], [1.287, 1.408, 17.916], [2.765, 3.287, 20.697], [1.577, 5.088, 20.623], [0.599, 1.331, 24.827], [8.241, 6.583, 22.817], [9.442, 1.503, 21.225], [10.168, 1.681, 13.568], [5.156, 8.67, 19.162], [3.04, 4.834, 24.776], [10.399, 6.503, 20.63], [0.269, 6.577, 23.014], [3.199, 5.437, 16.064], [4.368, 8.164, 20.977], [4.02, 8.837, 17.268], [8.484, 10.0, 20.645], [3.371, 6.783, 18.69], [0.272, 3.081, 23.014], [2.99, 10.08, 22.816], [1.266, 8.706, 17.448], [9.656, 4.828, 23.301], [1.556, 7.852, 20.831], [10.062, 6.637, 18.725], [10.004, 4.847, 16.61], [2.768, 2.66, 15.906], [8.291, 1.334, 24.775], [1.742, 10.079, 24.401], [2.674, 7.162, 16.857], [8.67, 0.346, 15.516], [6.936, 9.044, 19.948], [9.656, 1.331, 23.3], [5.848, 1.33, 24.829], [6.992, 6.581, 24.403], [7.646, 0.057, 17.258], [3.041, 8.331, 24.774], [3.128, 6.493, 20.648], [3.04, 1.332, 24.769], [8.981, 9.062, 17.477], [8.288, 4.832, 24.772], [4.406, 4.832, 23.301], [9.29, 4.858, 21.21], [8.291, 8.331, 24.776], [8.24, 10.082, 22.818], [10.493, 1.558, 19.337], [5.52, 3.081, 23.015], [2.991, 6.581, 22.817], [5.849, 8.333, 24.827], [7.661, 4.668, 17.273], [0.267, 10.08, 23.014], [9.951, 2.797, 16.208], [4.408, 1.331, 23.298], [6.994, 10.081, 24.405], [5.52, 6.583, 23.013], [2.142, 0.496, 12.63], [9.461, 3.258, 19.168], [8.575, 0.723, 18.894], [0.111, 10.066, 19.957], [6.145, 6.405, 15.406], [3.517, 8.055, 15.048], [10.038, 4.934, 14.639], [10.16, 1.303, 15.211], [6.181, 7.206, 18.104], [6.976, 1.909, 16.785], [3.015, 3.878, 17.039], [10.251, 9.47, 12.06], [5.005, 4.027, 17.058], [5.599, 0.272, 18.63], [4.617, 9.398, 15.498], [7.083, 6.376, 16.912], [3.778, 0.385, 15.838], [0.702, 6.641, 16.386], [3.275, 3.219, 18.792], [5.977, 8.971, 12.375], [10.116, 7.781, 17.337], [6.48, 3.339, 17.56], [7.028, 1.21, 21.031], [5.063, 9.864, 13.604], [9.417, 8.212, 21.225], [5.68, 1.427, 19.965], [6.3, 9.347, 16.093], [8.764, 6.678, 16.464]]}, "structure_after_r2SCAN": {"cell_angstrom": [10.5, 10.5, 30.0], "elements": "Si O Si O Si O Si Si O O O Si O Si O O O Si O O O O Si O Si O O O O Si O O O O O O Si Si Si Si Si O O O O O Si O O O O O O O O O Si O O O Si Si O O O Si O Si O O Si Si O O Hf Hf O O Hf O Hf O O O O Hf Hf O Hf O Hf O O Hf O O O O O Hf O Hf O O O O Hf O O O O Hf O O Hf O O Hf Hf O O Hf O Hf Hf O Hf O O O Hf O O O Hf O O O O O O Hf Hf O O O O O O O O Mo O O Mo O O O Mo Ge O O O Mo Ge Ge O O O Ge O O", "tags": "0101000011111101111111011001100100101110100001111000001000010100110100101212211221211221122211122111212111112212111122111222121212212212221212221111111111111111111111111111", "positions_angstrom": [[3.743, 9.258, 7.267], [4.717, 3.973, 10.89], [0.996, 9.025, 6.426], [3.472, 1.651, 10.618], [5.669, 6.847, 7.434], [3.729, 0.395, 7.481], [1.188, 6.043, 6.107], [9.689, 3.949, 5.875], [5.621, 7.319, 12.746], [8.193, 7.893, 10.662], [9.123, 4.244, 12.261], [8.696, 1.327, 9.311], [7.587, 9.619, 12.412], [1.582, 4.273, 10.743], [6.398, 7.084, 8.859], [7.797, 6.161, 13.391], [4.092, 2.486, 12.936], [9.305, 5.539, 13.222], [0.194, 4.587, 9.953], [8.779, 10.481, 10.187], [5.428, 4.788, 13.371], [1.646, 3.038, 11.813], [3.985, 4.706, 6.228], [1.874, 8.271, 12.403], [2.788, 1.89, 12.084], [5.349, 4.508, 5.302], [6.988, 3.467, 7.136], [8.641, 2.686, 10.201], [0.937, 4.568, 17.456], [10.188, 5.199, 8.541], [9.614, 4.097, 7.502], [5.257, 9.338, 10.762], [8.946, 6.193, 8.825], [3.477, 3.138, 6.466], [1.077, 7.45, 10.108], [4.702, 2.614, 8.548], [5.243, 3.532, 12.365], [6.236, 6.128, 13.765], [3.905, 3.027, 9.858], [4.295, 1.884, 7.164], [7.979, 3.771, 11.233], [2.595, 9.152, 6.118], [4.532, 5.652, 7.478], [8.241, 4.316, 5.17], [0.747, 9.041, 8.037], [2.015, 5.592, 11.604], [1.165, 6.968, 11.688], [7.394, 5.189, 10.567], [10.25, 6.616, 12.406], [8.18, 1.117, 6.132], [0.695, 7.567, 5.759], [9.844, 1.242, 8.141], [0.072, 10.287, 5.938], [0.232, 5.026, 5.289], [1.642, 9.94, 10.345], [2.716, 5.594, 5.703], [6.854, 4.629, 5.984], [5.634, 1.477, 6.351], [7.288, 1.22, 8.542], [6.76, 3.008, 12.034], [9.772, 1.103, 6.49], [8.771, 9.316, 11.276], [5.046, 8.304, 6.931], [3.22, 8.6, 8.66], [2.583, 3.896, 9.514], [7.698, 6.585, 9.749], [6.85, 6.189, 6.494], [1.707, 8.718, 9.288], [0.929, 5.877, 7.718], [10.278, 2.436, 5.691], [1.309, 9.743, 11.922], [7.044, 1.832, 7.046], [0.754, 0.445, 15.474], [2.549, 3.356, 22.756], [1.965, 10.696, 17.217], [1.3, 6.847, 24.342], [5.403, 5.102, 24.766], [2.664, 10.231, 19.192], [1.496, 10.18, 20.748], [0.154, 5.098, 24.768], [1.301, 3.35, 24.342], [3.887, 1.955, 20.929], [7.798, 3.349, 22.756], [6.052, 3.293, 19.282], [1.186, 1.882, 20.62], [9.212, 8.598, 23.238], [6.55, 3.35, 24.342], [3.739, 5.077, 21.11], [7.837, 3.352, 20.629], [0.156, 8.598, 24.762], [3.963, 8.602, 23.238], [5.077, 10.351, 22.952], [0.865, 1.595, 17.844], [2.36, 3.565, 20.633], [1.186, 5.361, 20.526], [0.155, 1.6, 24.765], [7.797, 6.853, 22.755], [9.025, 1.777, 21.157], [9.835, 1.835, 13.497], [4.702, 8.94, 19.078], [2.596, 5.103, 24.714], [9.984, 6.771, 20.582], [-0.174, 6.846, 22.952], [2.852, 5.678, 16.068], [3.946, 8.452, 20.923], [3.655, 9.142, 17.155], [8.053, 10.249, 20.586], [3.056, 7.135, 18.647], [-0.172, 3.35, 22.952], [2.547, 10.349, 22.754], [0.931, 8.985, 17.36], [9.213, 5.098, 23.239], [1.141, 8.121, 20.77], [9.703, 6.887, 18.664], [9.697, 5.062, 16.615], [2.362, 2.874, 15.856], [7.847, 1.603, 24.714], [1.299, 10.348, 24.339], [2.354, 7.442, 16.794], [8.377, 0.555, 15.498], [6.5, 9.327, 19.827], [9.213, 1.6, 23.238], [5.405, 1.6, 24.767], [6.549, 6.851, 24.341], [7.284, 0.281, 17.216], [2.597, 8.6, 24.712], [2.722, 6.777, 20.601], [2.597, 1.602, 24.707], [8.618, 9.276, 17.44], [7.844, 5.101, 24.71], [3.963, 5.101, 23.239], [8.888, 5.116, 21.136], [7.848, 8.601, 24.714], [7.797, 10.352, 22.756], [10.088, 1.798, 19.283], [5.076, 3.35, 22.953], [2.548, 6.85, 22.755], [5.406, 8.603, 24.765], [7.298, 4.923, 17.24], [-0.176, 10.349, 22.952], [9.614, 3.028, 16.135], [3.965, 1.6, 23.236], [6.551, 10.35, 24.343], [5.076, 6.852, 22.951], [2.059, 0.52, 12.623], [9.042, 3.495, 19.081], [8.185, 0.948, 18.834], [-0.291, 10.328, 19.939], [5.935, 6.577, 15.271], [3.262, 8.228, 14.958], [9.869, 5.142, 14.644], [9.846, 1.521, 15.158], [5.789, 7.48, 17.951], [6.716, 2.152, 16.708], [2.683, 4.092, 16.983], [10.182, 9.488, 12.053], [4.652, 4.126, 16.91], [5.177, 0.561, 18.523], [4.298, 9.624, 15.362], [6.772, 6.634, 16.842], [3.464, 0.616, 15.658], [0.402, 6.875, 16.378], [2.929, 3.445, 18.731], [5.845, 9.064, 12.3], [9.785, 8.025, 17.275], [6.157, 3.56, 17.483], [6.616, 1.467, 20.948], [4.849, 9.991, 13.44], [8.974, 8.464, 21.15], [5.268, 1.691, 19.884], [5.958, 9.58, 15.987], [8.458, 6.909, 16.386]]}, "run_times": ["melt and quench of 2 cells with the learned potential PET-MAD, 64 runs (172 atoms): 2,213 to 8,244 s each on 4 vCPUs (AMD EPYC, Intel Xeon).", "r²SCAN relaxation, 128 runs (172 atoms): 115 to 1,035 s each on 16 vCPUs (AMD EPYC, Intel Xeon).", "HSE06 single point, 4 runs (172 atoms): 483 to 725 s each on 16 vCPUs (AMD EPYC, Intel Xeon)."]}